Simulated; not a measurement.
{"formula": "Y2Ti2O7", "space_group": "Fd-3m", "property": "elastic stiffness", "method": {"name": "r²SCAN, from the stresses under strains of about 1% with the atoms relaxed, at 0 K", "program": "dft", "known_error": "In our tests of r²SCAN on semiconductors and insulators without moments, the bulk modulus was typically 6% from the measured one (167 crystals), and the shear modulus 4%, mostly too high (57)."}, "notes": ["The constants are the independent ones, in Voigt's notation.", "The first three moduli are a polycrystal's, as Hill's means of Reuss's and Voigt's bounds, and they give the sound speeds and the Debye temperature. The hydrostatic bulk modulus is a single crystal's, in the limit of zero pressure. The minimum conductivity is Cahill's estimate of what vibrations alone would carry in the same solid fully disordered, at high temperature, and isn't the crystal's.", "An elastically stable crystal can still have unstable vibrations.", "The remaining notes are on the crystal's structure and ground state.", "A real form can lie above another if it is made at high pressure or temperature. DFT can also misrank two forms, as r²SCAN puts rutile above anatase, and hcp Co above bcc.", "In a wide-gap oxide of Ti, V, Nb, Ta, Mo or W, the gap in r²SCAN is typically 0 to 15% below the measured edge of absorption, by our tests."], "structure": {"origin_choice": 2, "cell": {"a": 10.095}, "sites": [["Y", "16c", 0, 0, 0], ["Ti", "16d", 0.5, 0.5, 0.5], ["O", "8a", 0.125, 0.125, 0.125], ["O", "48f", 0.4204, 0.125, 0.125]], "relaxed_in": "r²SCAN", "starting_structure": "a measured one from the Crystallography Open Database"}, "values": {"bulk_modulus_GPa": 204, "shear_modulus_GPa": 111, "young_modulus_GPa": 281, "poisson_ratio": 0.27, "elastically_stable": true, "elastic_constants_GPa": {"C11": 362, "C12": 124, "C44": 105}, "density_g_per_cm3": 4.98, "hydrostatic_bulk_modulus_GPa": 204, "bulk_modulus_bounds_GPa": [204, 204], "shear_modulus_bounds_GPa": [110, 111], "universal_anisotropy_index": 0.02, "bulk_over_shear_modulus": 1.84, "young_moduli_along_x_y_z_GPa": [299, 299, 299], "linear_compressibilities_along_x_y_z_per_TPa": [1.64, 1.64, 1.64], "longitudinal_sound_speed_km_per_s": 8.4, "transverse_sound_speed_km_per_s": 4.71, "mean_sound_speed_km_per_s": 5.25, "debye_temperature_K": 688, "minimum_lattice_thermal_conductivity_W_per_m_K": 1.9}, "measured": ["The measured elastic constant C₄₄ is 97.2 GPa, at room temperature, by resonant ultrasound spectroscopy, on a single crystal (Luan, thesis, 2011).", "Crystals usually soften as they warm, so a modulus that is measured at room temperature tends to lie below the true one at 0 K.", "Measured: C11 329.5 GPa (single crystal, resonant ultrasound spectroscopy).", "Measured: C44 97.18 GPa (single crystal, resonant ultrasound spectroscopy).", "Measured: bulk modulus 170.7 GPa (single crystal, resonant ultrasound spectroscopy).", "Measured: bulk modulus 204 GPa (high-pressure X-ray diffraction).", "Measured: density 5.03 g/cm³ (pyrochlore, directly measured density).", "Measured: density 5030 kg/m³."], "ground_state": {"method": "r²SCAN", "program": "dft", "energy_above_hull_meV_per_atom": 9, "magnetic_order": "none"}, "notes_on_the_results": {"notes": ["The remaining notes are on the crystal's structure and ground state.", "The crystal lies 9 meV per atom above another structure of this formula, one built by analogy with a form of Nd₂Ti₂O₇, in space group P2_1."]}, "run_times": {"this_property": ["r²SCAN relaxation in a fixed cell for the elastic constants, 2 runs (22 atoms, 4×4×4 k-mesh): 16 s (5 steps) and 22 s (4 steps) on 16 vCPUs."]}}